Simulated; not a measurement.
{"formula": "CuMg2InS4", "space_group": "I-42m", "property": "relaxed structure and formation energy", "method": {"name": "r²SCAN", "program": "dft", "known_error": "On compounds other than oxides and halides in our tests, it missed measured formation enthalpies by 0.06 eV per atom and volumes by 1.6% on average. Its competing phases and elements may have used any of our builds. Put on one zero, their energies agreed within 0.13 meV per atom in nine of ten, but about one magnetic run in fifty ended in another state."}, "notes": ["A learned potential took the relaxation's first steps, and DFT finished it. No distortion of lower symmetry was looked for, except any that an order of spins or orbitals brings, so the crystal may be unstable against one.", "The hull is built from a list of measured and predicted phases of these elements, in the same method. Most of those were relaxed by a learned potential and then loosely by DFT, which in a few left the potential's cell as it was.", "In our tests the cohesive energies of 22 transition metals missed by 0.4 eV per atom on average, and a compound carries its elements' errors in proportion.", "Our list of phases has no other structure of this formula, so none was compared.", "r²SCAN puts Cu's and Ag's filled d levels too high, so such a compound's gap is typically 0.6 to 1.1 eV too narrow, and can close."], "values": {"formation_energy_eV_per_atom": -1.13, "energy_above_hull_meV_per_atom": 28, "cohesive_energy_eV_per_atom": 3.82, "band_gap_eV": 1.53, "gap_is_direct": true, "least_direct_gap_eV": 1.53, "density_g_per_cm3": 3.36, "volume_Å3_per_atom": 21.94, "magnetic_order": "none", "dimensions_of_bonding": 3, "is_polar": false, "nearest_neighbours_Å": {"Cu–S": 2.33, "Mg–S": 2.44, "In–S": 2.48}, "neighbours": {"Cu": "4 S at 2.33 Å [CuS₄ tetrahedron]", "Mg": "4 S at 2.44 Å [MgS₄ tetrahedron]", "In": "4 S at 2.48 Å [InS₄ tetrahedron]", "S": "1 Cu at 2.33 Å, 2 Mg at 2.44 Å and 1 In at 2.48 Å"}, "shortest_distances_of_other_pairs_Å": {"Cu–Mg": 3.96, "Mg–In": 3.96, "Cu–In": 3.97, "Mg–Mg": 3.97}, "lowest_mixture_of_other_formulas": [{"formula": "MgS", "space_group": "Fm-3m", "share_of_atoms": 0.5, "formation_energy_eV_per_atom": -1.677, "structure_is_from": "the Materials Project"}, {"formula": "CuInS2", "space_group": "I-42d", "share_of_atoms": 0.5, "formation_energy_eV_per_atom": -0.64, "structure_is_from": "the Materials Project"}], "energy_above_that_mixture_meV_per_atom": 28}, "structure": {"cell": {"a": 5.609, "c": 11.159}, "sites": [["Cu", "2a", 0, 0, 0], ["Mg", "4d", 0, 0.5, 0.25], ["In", "2b", 0, 0, 0.5], ["S", "8i", 0.2385, 0.2385, 0.1223]], "relaxed_in": "r²SCAN", "before_relaxation": {"source": "a calculated one, made by putting other elements into a structure from the Materials Project or the Crystallography Open Database and relaxing it with the learned potential PET-OMat", "space_group": "I-42m", "cell": {"a": 5.639, "c": 11.266}, "sites": [["Cu", "2a", 0, 0, 0], ["Mg", "4d", 0, 0.5, 0.25], ["In", "2b", 0, 0, 0.5], ["S", "8i", 0.2377, 0.2377, 0.1224]]}}, "notes_on_the_results": {"notes": ["Through its 4 S, Cu shares corners with 8 Mg and 4 In. Through its 4 S, Mg shares corners with 4 Cu, 4 Mg (Mg–S–Mg 108°) and 4 In. Through its 4 S, In shares corners with 4 Cu and 8 Mg.", "The formation energy is relative to fcc Cu, hcp Mg, tetragonal In and orthorhombic S₈.", "No moments survive from a start with parallel spins.", "The band gap is direct, at Γ."]}, "run_times": {"relaxation_and_ground_state": ["The learned potential PET-MAD, first guess at the structure, which DFT may not use (8 atoms): 16 s on 4 vCPUs (AMD EPYC).", "r²SCAN single point, 2 runs (8 atoms): 5 s (245 k-points) and 6 s (75 k-points, spin-polarised) on 4 vCPUs (AMD EPYC 9R45).", "r²SCAN relaxation (8 atoms, 75 k-points, 4 steps): 10 s on 4 vCPUs (Intel Xeon Platinum 8259CL).", "r²SCAN single point with band energies, 2 runs (8 atoms, 75 k-points): 5 s (bands at 3 k-points) and 13 s (bands at 38 k-points) on 4 vCPUs.", "Together these used 3.7 vCPU-minutes."]}}